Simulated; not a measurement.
{"material": "amorphous Al₈₃Hf₁₇ oxynitride with 43% N", "nominal_atomic_percent": {"Al": 36.02, "Hf": 7.38, "N": 24.34, "O": 32.27}, "how_its_cells_were_made": "The learned potential PET-MAD-S 1.6 cooled 6 melts of about 100 atoms (starting temperature 3500 to 4100 K) at 76 to 90 K/ps, with its pressure corrected to DFT's, to 45% of their starting temperature, and then to 300 K in a few ps. VASP, in r²SCAN+rVV10 without spin, then relaxed each glass's atoms and volume at 0 K. Springs kept the hot anions from pairing. So fast a quench leaves more disorder than a real glass has, and the composition may really crystallise or unmix.", "cell": "Number 2 of 6. One cell's values scatter about the glass's.", "atoms_in_the_cell": {"Al": 36, "Hf": 7, "N": 24, "O": 32}, "structure": {"method": "A learned potential's quench, last relaxed in r²SCAN+rVV10 by our DFT code.", "cubic_cell_side_angstrom": 10.424, "positions_angstrom": {"Al": [[8.63, 2.4, 1.55], [1.25, 2.43, 7.9], [6.0, 1.47, 3.23], [2.41, 8.49, 6.77], [9.9, 0.55, 9.92], [4.99, 9.69, 5.56], [9.12, 1.94, 7.57], [3.86, 6.23, 3.64], [7.34, 8.19, 7.47], [4.51, 2.63, 1.57], [1.24, 1.31, 1.89], [4.79, 5.42, 0.95], [3.72, 7.2, 9.24], [4.16, 3.42, 5.02], [7.02, 4.29, 3.39], [6.56, 3.5, 9.84], [9.62, 7.15, 0.13], [4.8, 9.57, 8.47], [4.67, 9.92, 1.47], [9.59, 6.68, 3.21], [10.27, 9.96, 7.07], [3.14, 10.17, 3.85], [9.58, 4.04, 9.5], [8.11, 9.0, 5.03], [6.46, 6.8, 5.15], [1.08, 1.83, 5.06], [6.53, 7.83, 10.39], [8.55, 1.69, 4.63], [1.33, 9.13, 9.73], [6.61, 7.32, 2.52], [0.16, 9.73, 3.99], [7.88, 5.3, 1.29], [10.03, 3.82, 3.31], [6.11, 1.68, 7.13], [10.38, 7.5, 6.04], [2.87, 1.14, 10.2]], "Hf": [[6.69, 0.44, 10.16], [1.9, 7.53, 2.04], [1.27, 5.67, 8.45], [1.76, 5.18, 5.37], [7.01, 4.46, 6.91], [4.13, 3.8, 8.43], [1.73, 4.17, 1.47]], "N": [[1.44, 4.13, 7.25], [6.61, 8.99, 8.98], [5.67, 1.15, 1.46], [10.41, 2.69, 1.89], [6.54, 1.93, 8.89], [8.96, 8.5, 6.67], [2.75, 2.29, 1.33], [0.35, 1.34, 6.7], [8.74, 5.02, 2.89], [1.48, 6.85, 6.82], [7.6, 2.46, 3.23], [8.14, 3.78, 0.28], [3.93, 8.19, 7.78], [3.21, 5.74, 1.85], [1.45, 0.58, 3.63], [4.28, 10.32, 10.06], [4.96, 0.24, 4.03], [7.94, 7.07, 0.84], [4.85, 3.74, 0.13], [6.21, 5.44, 2.13], [8.9, 10.39, 4.3], [3.74, 5.18, 5.08], [1.22, 0.34, 0.2], [5.21, 3.2, 6.61]], "O": [[2.84, 2.17, 8.73], [10.07, 8.75, 10.06], [3.19, 9.27, 2.26], [6.48, 8.69, 5.8], [3.27, 5.53, 8.89], [9.72, 5.93, 9.2], [10.23, 2.32, 9.1], [5.31, 7.27, 3.85], [0.25, 6.4, 1.46], [9.08, 0.27, 8.35], [0.94, 4.33, 10.1], [8.7, 3.75, 7.81], [0.08, 8.3, 2.95], [0.71, 9.09, 5.58], [6.77, 5.02, 4.96], [2.27, 7.71, 10.23], [10.21, 6.27, 4.84], [6.0, 8.71, 1.49], [6.07, 4.71, 8.61], [8.52, 0.87, 0.6], [1.2, 4.54, 3.43], [4.96, 3.03, 3.36], [3.28, 9.29, 5.41], [5.19, 0.21, 7.06], [7.86, 7.54, 3.91], [6.94, 6.52, 6.89], [7.73, 1.87, 6.27], [2.54, 2.76, 5.17], [5.1, 6.81, 10.28], [2.34, 7.12, 3.9], [1.34, 9.42, 7.99], [9.98, 2.78, 4.71]]}}, "density": {"method": "The volume that VASP's r²SCAN+rVV10 gave after the learned potential's quench.", "known_error": "It was 4% from the measured density (root mean square) in 45 oxide glasses and dense films.", "g_per_cm3": 4.5}, "thermal_conductivity": {"method": "Calculated by the harmonic theory of Allen and Feldman, in r²SCAN+rVV10 without spin, by our plane-wave PAW DFT code. That relaxed the cell's atoms again at its volume, to 0.003 eV/Å, and found its force constants by perturbation theory, at 500 eV and Γ. They were interpolated to 4×4×4 wavevectors, with the long-ranged forces of the Born charges. A mode's diffusivity sums its couplings to the others by the heat flux, and we gave that sum's delta function a Gaussian's standard deviation of 1.5 meV, which is four spacings of the lower half of the modes. The modes have Bose–Einstein statistics, and the structure is frozen at every temperature. Anharmonicity, the long free paths of sound waves, any electrons' heat and a film's interfaces are left out.", "known_error": "It usually reads low, and it failed its check on films. For about 55 bulk oxide glasses at room temperature, it gave a median 0.8 of the measured value, and 0.65 to 1.1 for eight in ten. About a quarter of those were measured as diffusivities, which we multiplied by our own heat capacities. For 19 oxide and nitride films the median was 0.8 too, but that range was 0.5 to 1.6, and it predicted the changes between one laboratory's films no better than assuming none. In–Zn and In–Ga–Zn oxides read 0.45 to 0.75, and no oxide of Hf or Zr could be checked. Other temperatures are nearly unchecked, and the cold values can be much lower still, as Si₃N₄'s was at 100 K.", "at_300_k_w_per_m_k": 1.1, "along_x_y_and_z_at_300_k_w_per_m_k": [1.12, 1.07, 1.1], "by_temperature_w_per_m_k": {"100 K": 0.405, "150 K": 0.65, "200 K": 0.844, "250 K": 0.99, "300 K": 1.1, "400 K": 1.24, "500 K": 1.32, "600 K": 1.37}}, "dielectric_response": {"method": "Perturbation theory in r²SCAN+rVV10 by our DFT code, on a shifted 2×2×2 mesh, with the ions' part from the harmonic modes at Γ. One soft mode can dominate that part in a cell.", "known_error": "These weren't themselves checked against measurements. In 356 oxide cells both constants were a median 2% above those of a method in VASP, whose static constant erred by about 25% against measured oxides. That one was 1.6 to 1.8 times too high for five of nine films with much La or Zr, and only 0.4 to 0.6 of the four highest measured constants, those of Nb₂O₅, SrTa₂O₆, LaLuO₃ and a bismuth borate.", "electronic_dielectric_constant": 3.84, "static_dielectric_constant": 12.9, "mean_born_charges_e": {"Al": 2.7, "Hf": 4.34, "N": -2.44, "O": -2.16}}, "run_times": ["r²SCAN+rVV10 relaxation, perturbation theory with a field and Allen–Feldman sums in our DFT code (99 atoms): 380 s on 16 vCPUs (AMD EPYC)."]}